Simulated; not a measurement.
{"formula": "C32H28N10O4S2", "space_group": "P-1", "property": "band gap", "method": {"name": "HSE06, without phonons or spin–orbit coupling, but for the values that name the coupling", "program": "dft", "known_error": ""}, "notes": ["Coordinates of k are in the reciprocal axes of the conventional cell."], "structure": {"cell": {"a": 5.536, "b": 7.968, "c": 17.574, "alpha": 81.03, "beta": 84.57, "gamma": 78.04}, "sites": [["C", "2i", 0.0274, 0.2657, 0.4835], ["C", "2i", 0.052, 0.621, 0.7645], ["C", "2i", 0.0514, 0.0828, 0.6056], ["C", "2i", 0.0605, 0.7649, 0.798], ["C", "2i", 0.1614, 0.1291, 0.5323], ["C", "2i", 0.1792, 0.8253, 0.3729], ["C", "2i", 0.2034, 0.6519, 0.4898], ["C", "2i", 0.2418, 0.5576, 0.7106], ["C", "2i", 0.2649, 0.8453, 0.7807], ["C", "2i", 0.2928, 0.3349, 0.0165], ["C", "2i", 0.3558, 0.8623, 0.9607], ["C", "2i", 0.3743, 0.3747, 0.9401], ["C", "2i", 0.3928, 0.7141, 0.0821], ["C", "2i", 0.3979, 0.0391, 0.509], ["C", "2i", 0.4453, 0.6415, 0.6939], ["C", "2i", 0.4576, 0.7824, 0.7292], ["H", "2i", 0.0402, 0.0502, 0.9336], ["H", "2i", 0.0933, 0.1838, 0.1635], ["H", "2i", 0.105, 0.4427, 0.2221], ["H", "2i", 0.1006, 0.3067, 0.4259], ["H", "2i", 0.1181, 0.3405, 0.7002], ["H", "2i", 0.1459, 0.9766, 0.6449], ["H", "2i", 0.1139, 0.3987, 0.0394], ["H", "2i", 0.2651, 0.8568, 0.3157], ["H", "2i", 0.2652, 0.4689, 0.8992], ["H", "2i", 0.3089, 0.5459, 0.527], ["H", "2i", 0.3119, 0.6933, 0.1406], ["H", "2i", 0.3754, 0.3741, 0.6404], ["H", "2i", 0.3854, 0.1541, 0.2834], ["H", "2i", 0.4067, 0.4081, 0.3465], ["O", "2i", 0.0504, 0.1635, 0.7975], ["O", "2i", 0.5064, 0.0794, 0.7998], ["N", "2i", 0.2131, 0.988, 0.9124], ["N", "2i", 0.2235, 0.4244, 0.6734], ["N", "2i", 0.2559, 0.8318, 0.033], ["N", "2i", 0.3067, 0.6941, 0.4194], ["N", "2i", 0.4247, 0.2173, 0.0669], ["S", "2i", 0.2676, 0.0343, 0.8181]], "relaxed_in": "r²SCAN+rVV10", "starting_structure": "a measured one from the Crystallography Open Database"}, "values": {"band_gap_eV": 2.84, "gap_type": "direct", "valence_top_at": "zone-boundary point k = (0.5, 0.5, 0.5)", "conduction_bottom_at": "zone-boundary point k = (0.5, 0.5, 0.5)", "least_direct_gap_eV": 2.84, "band_gap_with_spin_orbit_eV": 2.84}, "ground_state": {"method": "r²SCAN+rVV10", "program": "dft", "energy_above_hull_meV_per_atom": 255, "band_gap_eV": 2.06, "magnetic_order": "none"}, "notes_on_the_results": {"notes": ["The valence bands are as high at the zone-boundary point k = (0, 0.5, 0), to within 0.01 eV.", "Spin–orbit coupling doesn't change the gap in r²SCAN on this structure, and so is taken not to change HSE06's.", "The remaining notes are on the crystal's structure and ground state.", "Its volume ends 6% smaller than in the measured structure from which it began. The calculation leaves out thermal and zero-point expansion."]}, "run_times": {"this_property": ["HSE06 single point with band energies (76 atoms, 12 k-points, bands at 7 k-points): 53 s on 32 vCPUs (Intel Xeon).", "r²SCAN single point, 2 runs (76 atoms): 10 s (16 k-points) and 20 s (60 k-points) on 16 vCPUs (AMD EPYC).", "r²SCAN single point with band energies, 3 runs (76 atoms, 16 k-points): from 21 s (bands at 45 k-points) to 26 s (bands at 30 k-points) on 16 vCPUs, summing to 72 s.", "r²SCAN+SOC single point with band energies (76 atoms, 16 k-points, with a search for the band edges over many further k-points): 34 s on 16 vCPUs (AMD EPYC).", "Together these used 65 vCPU-minutes.", "Of these, the runs added for a study of the band edges with spin–orbit coupling (methods run: r²SCAN, r²SCAN+SOC) used 36 vCPU-minutes.", "A calculation may also rest on runs that weren't added for it."]}}